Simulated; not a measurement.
{"formula": "Rb2TlSb2", "space_group": "C2/m", "property": "relaxed structure and formation energy", "method": {"name": "r²SCAN+rVV10", "program": "dft"}, "notes": ["A learned potential took the relaxation's first steps, and DFT finished it. No distortion of lower symmetry was looked for, except any that an order of spins or orbitals brings, so the crystal may be unstable against one.", "The values with spin–orbit coupling rest on a further run, with no atom moved. All the others leave it out.", "The hull is built from a list of measured and predicted phases of these elements, in the same method. Most of those were relaxed by a learned potential and then loosely by DFT, which in a few left the potential's cell as it was.", "Without spin–orbit coupling, which lowers free atoms of Tl, Pb, Bi and Po, the cohesive energy is too high.", "The states at the Fermi level are averaged over about 0.1 eV.", "A label such as Rb1 counts that element's sites, in the structure's order.", "The formation energy is relative to bcc Rb, hcp Tl and rhombohedral Sb.", "Our list of phases has no other structure of this formula, so none was compared."], "values": {"formation_energy_eV_per_atom": -0.422, "energy_above_hull_meV_per_atom": 44, "cohesive_energy_eV_per_atom": 2.34, "band_gap_eV": 0.0, "states_at_fermi_level_per_eV_per_atom": 0.46, "unenhanced_sommerfeld_coefficient_mJ_per_K2_per_mol_of_atoms": 1.09, "density_g_per_cm3": 5.38, "volume_Å3_per_atom": 38.2, "magnetic_order": "none", "formation_energy_with_spin_orbit_eV_per_atom": -0.427, "band_gap_with_spin_orbit_eV": 0.0, "states_at_fermi_level_with_spin_orbit_per_eV_per_atom": 0.47, "dimensions_of_bonding": 3, "is_polar": false, "nearest_neighbours_Å": {"Sb–Sb": 2.81, "Tl–Sb": 3.05, "Rb–Sb": 3.67, "Rb–Tl": 3.67}, "neighbours": {"Rb1": "4 Tl (1 at 3.67, 1 at 3.75 and 2 at 3.92 Å), 7 Sb at 3.82 to 4.10 Å and 5 Rb at 4.31 to 4.49 Å", "Rb2": "6 Sb at 3.67 to 3.84 Å, 5 Rb at 3.91 to 4.48 Å and 2 Tl at 4.14 Å", "Tl": "4 Sb (1 at 3.05, 1 at 3.13 and 2 at 3.30 Å) and 6 Rb at 3.67 to 4.14 Å", "Sb1": "1 Sb at 2.81 Å, 3 Tl (1 at 3.13 and 2 at 3.30 Å) and 6 Rb at 3.67 to 4.10 Å", "Sb2": "1 Sb at 2.85 Å, 1 Tl at 3.05 Å (Sb–Sb–Tl 114°) and 7 Rb at 3.70 to 3.84 Å"}, "lowest_mixture_of_other_formulas": [{"formula": "RbSb", "space_group": "P2_1/c", "share_of_atoms": 0.6, "formation_energy_eV_per_atom": -0.569, "structure_is_from": "the Materials Project"}, {"formula": "RbTl2Sb", "space_group": "P2_1/m", "share_of_atoms": 0.4, "formation_energy_eV_per_atom": -0.311, "structure_is_by_analogy": true}], "energy_above_that_mixture_meV_per_atom": 44}, "structure": {"cell": {"a": 12.433, "b": 5.805, "c": 12.275, "beta": 120.4}, "sites": [["Rb", "4i", 0.0061, 0, 0.1861], ["Rb", "4i", 0.1822, 0, 0.6005], ["Tl", "4i", 0.2753, 0, 0.1399], ["Sb", "4i", 0.3697, 0, 0.9469], ["Sb", "4i", 0.4825, 0, 0.6059]], "relaxed_in": "r²SCAN+rVV10", "before_relaxation": {"source": "a calculated one from the Alexandria database", "space_group": "C2/m", "cell": {"a": 12.819, "b": 5.847, "c": 12.579, "beta": 120.02}, "sites": [["Rb", "4i", 0.0049, 0, 0.185], ["Rb", "4i", 0.1851, 0, 0.6014], ["Tl", "4i", 0.2767, 0, 0.1401], ["Sb", "4i", 0.3727, 0, 0.9483], ["Sb", "4i", 0.4845, 0, 0.6051]]}}, "notes_on_the_results": {"notes": ["No lower state came from starting with parallel or opposed spins."], "on_the_method": {"known_error": "On compounds with a large volume per atom in our tests, it missed measured formation enthalpies by 0.06 eV per atom and volumes by 1.7% on average. Its competing phases and elements may have used any of our builds. Put on one zero, their energies agreed within 0.13 meV per atom in nine of ten, but about one magnetic run in fifty ended in another state."}}, "run_times": {"relaxation_and_ground_state": ["The learned potential PET-MAD, first guess at the structure, which DFT may not use (10 atoms): 12 s on 4 vCPUs (AMD EPYC).", "r²SCAN+rVV10 single point, 2 runs (10 atoms): 19 s (96 k-points, light settings) and 22 s (30 k-points, spin-polarised) on 4 vCPUs (Intel Xeon).", "r²SCAN+rVV10 single point, 7 runs (spin-polarised, light settings): from 4 s to 24 s (both of those: 10 atoms, 96 k-points) on 16 vCPUs, summing to 1.9 min.", "r²SCAN+rVV10 relaxation, 2 runs (10 atoms): 22 s (120 k-points, 8 steps) and 41 s (288 k-points, 5 steps) on 16 vCPUs (Intel Xeon).", "r²SCAN+rVV10 single point with band energies (10 atoms, 144 k-points, bands at 182 k-points): 8 s on 16 vCPUs (AMD EPYC).", "r²SCAN+rVV10 single point with density of states (10 atoms, 60 k-points, 480-point k-mesh for the density of states): 16 s on 16 vCPUs (Intel Xeon).", "r²SCAN+rVV10+SOC single point with density of states (10 atoms, 60 k-points, 480-point k-mesh for the density of states): 69 s on 16 vCPUs (Intel Xeon).", "Together these used 75 vCPU-minutes."]}}